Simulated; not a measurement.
{"formula": "Mn2VAl", "space_group": "Fm-3m", "property": "relaxed structure and ground state", "method": {"name": "r²SCAN+rVV10", "program": "dft", "in_general": "The crystal is relaxed with density functional theory in a plane-wave PAW code, using r²SCAN+rVV10, with spin. That is r²SCAN, a meta-GGA functional, with the nonlocal rVV10 term for dispersion forces. DFT starts from a learned potential's guess (PET-MAD or PET-OMat) where that lies near the starting structure, and from the starting structure too where the guess goes far. A few collinear magnetic orders are tried wherever a moment survives, and the relaxation keeps the starting symmetry unless such an order lowers it. All this is at 0 K, for perfectly ordered crystals, without zero-point energy, spin–orbit coupling or a Hubbard U.", "caveats": ["In our tests, without rVV10, r²SCAN made most magnetic metals' net moments too large, a few by over half. A weak moment can be several times too large, and even a large one may not be real."]}, "notes": ["In our tests, without rVV10, r²SCAN made most magnetic metals' net moments too large, a few by over half. A weak moment can be several times too large, and even a large one may not be real."], "values": {"volume_Å3_per_atom": 13.72, "density_g_per_cm3": 5.68, "formation_energy_eV_per_atom": -0.36, "cohesive_energy_eV_per_atom": 4.26, "band_gap_eV": 0.0, "magnetic_order": "ferrimagnetic", "net_spin_moment_μB_per_formula_unit": 4.16, "largest_atomic_spin_moment_μB": 3.25}, "structure": {"cell": {"a": 6.032}, "sites": [["Mn", "8c", 0.25, 0.25, 0.25], ["V", "4a", 0, 0, 0], ["Al", "4b", 0.5, 0.5, 0.5]], "relaxed_in": "r²SCAN+rVV10", "starting_structure": "a calculated one from the Materials Project", "before_relaxation": {"space_group": "Fm-3m", "cell": {"a": 6.061}, "sites": [["Mn", "8c", 0.25, 0.25, 0.25], ["V", "4a", 0, 0, 0], ["Al", "4b", 0.5, 0.5, 0.5]]}}, "notes_on_the_results": {"notes": ["Relaxed Mn₂VAl: space group Fm-3m, 4 atoms in the primitive cell, 13.72 Å³ per atom, 5.68 g/cm³", "Neighbours: Mn has 4 V at 2.61 Å, 4 Al at 2.61 Å and 6 Mn at 3.02 Å. V has 8 Mn at 2.61 Å and 6 Al at 3.02 Å. Al has 8 Mn at 2.61 Å and 6 V at 3.02 Å.", "Formation energy: −0.360 eV per atom, from antiferromagnetic δ-Mn (space group Im-3m, lower in r²SCAN+rVV10 than its usual form), bcc V (space group Im-3m) and fcc Al (space group Fm-3m).", "Cohesive energy: 4.26 eV per atom, from free atoms. The elements' own are Mn 3.46, V 4.93, Al 3.74. The calculated values leave out spin–orbit coupling, which lowers the cohesive energy of this crystal by 0.01 eV per atom, to 4.25. That estimate has only the changes in the elements' own cohesive energies.", "Magnetism: ferrimagnetic, with a net moment of 4.16 μB per formula unit (μ₀M = 0.883 T). Spins are opposed in all of the Mn–V pairs at 2.61 Å and in none of the Mn–Mn pairs at 3.02 Å. The moments within atomic spheres, whose radii are about 0.4 of each atom's shortest bond and so grow with it, are Mn 3.25, V −1.98, Al −0.05 μB.", "This is the lowest state found from eight collinear starts. On the structure relaxed from parallel spins, rougher runs with fewer k-points give the states these energies in meV per Mn or V atom, by the share of pairs that are opposed: this order (all of Mn–V at 2.61 Å and none of Mn–Mn at 3.02 Å), 0; 3/4 of Mn–V at 2.61 Å and half of Mn–Mn at 3.02 Å (1.4 μB on V), +192; 2/3 of Mn–Mn at 3.02 Å (no moment on V), +271. Some spins of a parallel start turned over by themselves, so there is no relaxed parallel state to compare with. The list leaves out further states, from +317 up.", "Band gap (r²SCAN+rVV10): none, so it is a metal. The density of states at the Fermi level, averaged over about 0.1 eV, is 0.41 per eV per atom. Its spin polarisation is 16%, in favour of the majority spin."]}, "run_times": {"this_calculation": ["r²SCAN+rVV10 single point, 2 runs (spin-polarised): 16 s (4 atoms, 6×6×6 k-mesh) and 20 s (8 atoms, 256 k-points, light settings) on 4 vCPUs (Intel Xeon).", "r²SCAN+rVV10 relaxation (4 atoms, 9×9×9 k-mesh, spin-polarised, 9 steps): 14 s on 4 vCPUs (Intel Xeon).", "r²SCAN+rVV10 relaxation, 2 runs (spin-polarised): 8 s (4 atoms, 16×16×16 k-mesh, 5 steps) and 8 s (8 atoms, 392 k-points, 6 steps) on 16 vCPUs (AMD EPYC).", "r²SCAN+rVV10 single point, 7 runs (spin-polarised, light settings): from 4 s (4 atoms, 8×8×8 k-mesh) to 9 s (8 atoms, 256 k-points) on 4 vCPUs, summing to 47 s.", "r²SCAN+rVV10 single point (8 atoms, 864 k-points, spin-polarised): 10 s on 16 vCPUs (AMD EPYC).", "r²SCAN+rVV10 single point with band energies (4 atoms, 16×16×16 k-mesh, bands at 145 k-points, spin-polarised): 13 s on 4 vCPUs (Intel Xeon).", "Together these used 14 vCPU-minutes."]}}